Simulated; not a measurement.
{"formula": "Cu3NiCr8Se16", "space_group": "R3m", "property": "relaxed structure and formation energy", "method": {"name": "r²SCAN", "program": "dft", "known_error": "On magnetic metals in our tests, it missed measured formation enthalpies by 0.08 eV per atom and volumes by 2% on average. Its competing phases and elements may have used any of our builds. Put on one zero, their energies agreed within 0.13 meV per atom in nine of ten, but about one magnetic run in fifty ended in another state."}, "notes": ["A learned potential took the relaxation's first steps, and DFT finished it. No distortion of lower symmetry was looked for, except any that an order of spins or orbitals brings, so the crystal may be unstable against one.", "The hull is built from a list of measured and predicted phases of these elements, in the same method. Most of those were relaxed by a learned potential and then loosely by DFT, which in a few left the potential's cell as it was.", "In our tests the cohesive energies of 22 transition metals missed by 0.4 eV per atom on average, and a compound carries its elements' errors in proportion.", "The states at the Fermi level are averaged over about 0.1 eV.", "A label such as Cu1 counts that element's sites, in the structure's order.", "Our list of phases has no other structure of this formula, so none was compared.", "Without a U, r²SCAN can turn an insulating sulfide or selenide with moments into a metal, as r²SCAN did GaV₄S₈ in our tests, though most such metals had no gap in HSE06 either.", "r²SCAN can give a metal moments that are too large, or that the real one lacks, and can choose the wrong order."], "values": {"formation_energy_eV_per_atom": -0.705, "energy_above_hull_meV_per_atom": 1, "cohesive_energy_eV_per_atom": 3.73, "band_gap_eV": 0.0, "states_at_fermi_level_per_eV_per_atom": 0.32, "unenhanced_sommerfeld_coefficient_mJ_per_K2_per_mol_of_atoms": 0.77, "density_g_per_cm3": 5.75, "volume_Å3_per_atom": 19.89, "magnetic_order": "ferrimagnetic", "kind_of_order_is_decided_in_this_method": true, "net_moment_μB_per_formula_unit": 20.14, "dimensions_of_bonding": 3, "is_polar": true, "nearest_neighbours_Å": {"Ni–Se": 2.34, "Cu–Se": 2.37, "Cr–Se": 2.51}, "neighbours": {"Cu1, Cu2 and Cu3": "4 Se at 2.37 to 2.38 Å [CuSe₄ tetrahedron]", "Ni": "4 Se at 2.34 Å [NiSe₄ tetrahedron]", "Cr1, Cr2, Cr3 and Cr4": "6 Se at 2.51 to 2.54 Å [CrSe₆ octahedron, angles 86 to 94°]", "Se1, Se2, Se4, Se5, Se7 and Se8": "1 Cu at 2.37 to 2.38 Å and 3 Cr at 2.51 to 2.52 Å", "Se3 and Se6": "1 Ni at 2.34 Å and 3 Cr at 2.54 Å"}, "shortest_distances_of_other_pairs_Å": {"Cr–Cr": 3.64}, "lowest_mixture_of_other_formulas": [{"formula": "CuCr2Se4", "space_group": "Fd-3m", "share_of_atoms": 0.75, "formation_energy_eV_per_atom": -0.709, "structure_is_from": "the Materials Project"}, {"formula": "Cr2Se3", "space_group": "R-3", "share_of_atoms": 0.179, "formation_energy_eV_per_atom": -0.834, "structure_is_from": "the Materials Project"}, {"formula": "NiSe", "space_group": "P6_3/mmc", "share_of_atoms": 0.071, "formation_energy_eV_per_atom": -0.348, "structure_is_from": "the Materials Project"}], "energy_above_that_mixture_meV_per_atom": 1}, "structure": {"cell": {"a": 7.325, "c": 35.946}, "sites": [["Cu", "3a", 0, 0, 0], ["Cu", "3a", 0, 0, 0.1252], ["Cu", "3a", 0, 0, 0.4999], ["Ni", "3a", 0, 0, 0.6251], ["Cr", "3a", 0, 0, 0.3129], ["Cr", "3a", 0, 0, 0.8126], ["Cr", "9b", 0.1658, 0.8342, 0.8959], ["Cr", "9b", 0.1662, 0.8338, 0.3957], ["Se", "3a", 0, 0, 0.1913], ["Se", "3a", 0, 0, 0.4339], ["Se", "3a", 0, 0, 0.6901], ["Se", "3a", 0, 0, 0.934], ["Se", "9b", 0.1571, 0.8429, 0.7695], ["Se", "9b", 0.1593, 0.8407, 0.27], ["Se", "9b", 0.1763, 0.8237, 0.0219], ["Se", "9b", 0.1763, 0.8237, 0.5222]], "relaxed_in": "r²SCAN", "before_relaxation": {"source": "a guess, made by putting other elements into another crystal's structure, and relaxing or resizing it with learned potentials", "space_group": "R3m", "cell": {"a": 7.337, "c": 35.969}, "sites": [["Cu", "3a", 0, 0, 0], ["Cu", "3a", 0, 0, 0.1252], ["Cu", "3a", 0, 0, 0.5], ["Ni", "3a", 0, 0, 0.6249], ["Cr", "3a", 0, 0, 0.3134], ["Cr", "3a", 0, 0, 0.8125], ["Cr", "9b", 0.1654, 0.8346, 0.8958], ["Cr", "9b", 0.166, 0.834, 0.3958], ["Se", "3a", 0, 0, 0.1915], ["Se", "3a", 0, 0, 0.434], ["Se", "3a", 0, 0, 0.6904], ["Se", "3a", 0, 0, 0.9341], ["Se", "9b", 0.1571, 0.8429, 0.7695], ["Se", "9b", 0.158, 0.842, 0.2701], ["Se", "9b", 0.176, 0.824, 0.0221], ["Se", "9b", 0.1762, 0.8238, 0.5221]]}}, "notes_on_the_results": {"notes": ["Through its 4 Se, each Cu shares corners with 12 Cr. Through its 4 Se, Ni shares corners with 12 Cr. Through its 6 Se, each Cr shares edges with 6 Cr, and corners with 3 to 6 Cu and 0 to 3 Ni.", "The formation energy is relative to fcc Cu, ferromagnetic fcc Ni, antiferromagnetic bcc Cr and trigonal Se.", "The relaxed crystal is itself among the listed phases, one built by analogy with a form of Cu₃NiCr₈S₁₆."]}, "run_times": {"relaxation_and_ground_state": ["The learned potential PET-OMat, first guess at the structure, which DFT may not use (28 atoms): 13 s on 4 vCPUs (AMD EPYC).", "r²SCAN single point, with its SCF unconverged (28 atoms, 25 k-points, spin-polarised): 7.0 min on 4 vCPUs (AMD EPYC).", "r²SCAN single point, 3 runs (spin-polarised): from 1.7 min (56 atoms, 49 k-points, light settings) to 2.7 min (28 atoms, 25 k-points) on 16 vCPUs (AMD EPYC), summing to 6.2 min.", "r²SCAN relaxation (28 atoms, 108 k-points, spin-polarised, 5 steps): 68 s on 16 vCPUs (AMD EPYC).", "r²SCAN single point, 59 runs: from 13 s (28 atoms, 108 k-points, light settings) to 2.4 min (28 atoms, 108 k-points, spin-polarised, light settings) on 16 vCPUs, summing to 58 min.", "r²SCAN single point with band energies (28 atoms, 196 k-points, bands at 68 k-points, spin-polarised): 91 s on 16 vCPUs (AMD EPYC).", "Together these used 18 vCPU-hours."]}}